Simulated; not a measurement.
{"conductor": "Mo (bcc)", "grain_boundary": "asymmetric 48.9° boundary (1 -4 0)/(-10 -2 7) (Σ51)", "guest": "O", "series": ["One O atom in each repeat of the asymmetric 48.9° boundary (1 -4 0)/(-10 -2 7) (Σ51) of Mo (bcc)"], "method_of_the_energies": "Plane-wave PAW DFT in our DFT code, at 0 K, without vibrations or spin–orbit coupling. The periodic cell has 257 atoms, and two boundaries about 17 Å apart, which an inversion makes alike. r²SCAN relaxed its atoms (to 0.015 eV/Å, on a coarser mesh, and without the program's test for saddles) and its third vector. The energies are single points on a mesh of 16 k-points in the whole zone, in a single layer along the normal, with a Gaussian smearing of 0.15 eV extrapolated to none, and with the search for lower electronic states on. Those in PBEsol and RPBE are on r²SCAN's structures, scaled evenly to each method's own bulk volume. The plane waves fade out smoothly around 540 eV in r²SCAN, 510 eV in PBEsol and 510 eV in RPBE. The segregation energy is the cost of moving the guest to the boundary from the perfect crystal, so a negative one favours the boundary. In the perfect crystal the guest has the lowest of 3 forms that r²SCAN relaxed, in holes that a learned potential proposed or in an atom's place. That cell is fixed, and has 144 sites and 64 k-points. Any of the host's atoms that are gained or lost count at the bulk's energy. The clean boundary has the same cutoffs and k-points.", "method_of_the_resistance": "Landauer transmission at zero bias between two semi-infinite perfect crystals, from plane-wave PAW DFT in our DFT code, in r²SCAN, PBEsol and LAK (the meta-GGA of Lebeda, Aschebrock and Kümmel), all on one structure. The junction's potential comes from a slab of 364 atoms, with about 15 Å or more of each crystal, k-points that span 38 Å or more, a Gaussian smearing of 0.1 eV and no search for lower electronic states. Each crystal's potential comes from a bulk run of its own. The plane waves fade out smoothly around 540 eV in r²SCAN, 510 eV in PBEsol and 570 eV in LAK. The conductance per area, G, is averaged over the electrons' energies at 300 K, with the atoms at rest, and is summed over 42 inequivalent k-points in r²SCAN, on a fixed mesh of 10×8. With G₁ and G₂ the perfect crystals' ballistic conductances, the specific resistance is 1/G − (1/G₁ + 1/G₂)/2, a formula that takes the arriving electrons' directions to be randomised. 1 fΩ m² is 10⁻¹⁵ Ω m². The junction is one boundary of the periodic cell, cut midway to the next on each side, and not relaxed again. The program's second, refined self-consistent run was left out.", "structure_found_by": "The clean boundary is the lowest that r²SCAN relaxed after a search on learned potentials. The learned potential PET-MAD relaxed one O atom in each of 209 of the boundary's holes, which gave 121 unlike sites that lie within 4 Å of its plane and beside a disturbed atom. This series takes that potential's three lowest, and others spread evenly over its ranks. This one was number 102 from the lowest, and r²SCAN relaxed it, with no annealing. The guests repeat with the cell.", "tests": "For three lone O and C atoms at such boundaries in Ru and Cu, finer meshes at the boundary changed the segregation energy by at most 0.025 eV (2.5%). A finer sum over k-points, with 15 Å of each crystal in place of 11, changed the added resistance by at most 3% of itself. Thicker grains weren't tested with a guest. Without one, grains about 1.7 times as thick changed the resistance by 7% in MoSi2, by 4% in Cu and by under 2% in seven other conductors. On 15 ordered grain boundaries in 11 conductors, 25 Å of each crystal in the slab changed the resistance by at most 0.5%. As a second code, SIESTA with TBtrans repeated 21 of our smaller general boundaries and faults in PBEsol, on the same structures and by the same formula. Of those, 9 had guests, and all were drawn at random. Our DFT code's whole resistance differed from SIESTA's by a median 0.9%, and by at most 19%.", "lab_check": "We found no usable measurement of what a known amount of an impurity adds to a boundary's resistance. On elemental metals' clean boundaries this method missed its lab check, as in earlier studies, since real polycrystals resisted up to several times as much. These energies haven't been compared with measurements.", "geometry": {"chosen": "At random, from the boundaries with unlike planes on the two sides that fit a small periodic cell, are turned by over 15° and lie over 10° from a symmetric one, leaving out those near Σ3 to Σ11. It stands for a general boundary, but isn't a draw from a real film's.", "lower grain": {"plane": "(1 -4 0)", "along_x": "[0 0 -1]"}, "upper grain": {"plane": "(-10 -2 7)", "along_x": "[-1 -2 -2]"}, "disorientation_deg": 48.9, "that_smallest_equivalent_rotation's_axis_from_the_boundary's_normal_deg": 46, "sigma": 51, "largest_strain_of_either_grain_in_the_plane_percent": 0.0, "r²SCAN_lattice_constants_A": [3.151, 3.151, 3.151]}, "guests_per_nm2": 0.81, "segregation_energy_eV": {"r²SCAN": -0.55, "PBEsol": -0.51, "RPBE": -0.5}, "resistance": {"r²SCAN": {"specific_resistance_fOhm_m2": 1.07, "conductance_per_fOhm_m2": 0.5276, "perfect_crystal's_ballistic_conductance_per_fOhm_m2": {"lower grain": 1.24, "upper grain": 1.18}, "percent_of_channels_reflected": {"lower grain": 57.6, "upper grain": 55.4}, "percent_that_must_reflect_for_want_of_a_channel_at_the_same_wavevector_of_this_cell": {"lower grain": 9.0, "upper grain": 4.0}, "change_in_the_resistance_on_every_other_k_point_percent": 0.3}, "PBEsol": {"specific_resistance_fOhm_m2": 1.03, "conductance_per_fOhm_m2": 0.5472, "perfect_crystal's_ballistic_conductance_per_fOhm_m2": {"lower grain": 1.28, "upper grain": 1.22}, "percent_of_channels_reflected": {"lower grain": 57.4, "upper grain": 55.2}, "percent_that_must_reflect_for_want_of_a_channel_at_the_same_wavevector_of_this_cell": {"lower grain": 9.0, "upper grain": 4.0}, "change_in_the_resistance_on_every_other_k_point_percent": 0.9}, "LAK": {"specific_resistance_fOhm_m2": 1.12, "conductance_per_fOhm_m2": 0.5055, "perfect_crystal's_ballistic_conductance_per_fOhm_m2": {"lower grain": 1.2, "upper grain": 1.14}, "percent_of_channels_reflected": {"lower grain": 57.7, "upper grain": 55.7}, "percent_that_must_reflect_for_want_of_a_channel_at_the_same_wavevector_of_this_cell": {"lower grain": 9.0, "upper grain": 4.0}, "change_in_the_resistance_on_every_other_k_point_percent": 0.5}}, "its_range_across_methods_as_percent_of_their_mean": 8.6, "resistivity_that_one_such_boundary_across_a_line_every_10_nm_would_add_uOhm_cm": {"r²SCAN": 10.7, "PBEsol": 10.3, "LAK": 11.2}, "the_clean_boundary": {"r²SCAN_energy_J_m2": 2.24, "specific_resistance_fOhm_m2": {"r²SCAN": 1.02, "PBEsol": 0.982, "LAK": 1.07}}, "added_resistance": {"fOhm_m2": {"r²SCAN": 0.052, "PBEsol": 0.048, "LAK": 0.056}, "as_percent_of_the_clean": {"r²SCAN": 5.1, "PBEsol": 4.8, "LAK": 5.3}, "agreement": "Every method has the resistance rise.", "fOhm_m2_on_every_other_k_point": {"r²SCAN": 0.049, "PBEsol": 0.044, "LAK": 0.055}}, "the_boundary": {"about": "In r²SCAN, against the perfect crystal with as many atoms. An atom is disturbed if its dozen or so nearest neighbours lie, as a root mean square, over 0.27 Å from their places on either side. Those counts, the distances and the holes are of the host's atoms alone. A guest's neighbours reach to 1.25 times its shortest bond to another element, allowing for the atoms' sizes.", "guests": [{"height_over_the_boundary's_plane_A": 2.9, "neighbours_A": [["Mo", 1.98], ["Mo", 1.99], ["Mo", 2.12], ["Mo", 2.15], ["Mo", 2.22], ["Mo", 2.46]], "Voronoi_volume_A3": 9.9, "Bader_charge_e": -1.28}], "the_guest_in_the_bulk": {"sort": "an added atom", "neighbours_A": [["Mo", 1.94], ["Mo", 1.94], ["Mo", 2.12], ["Mo", 2.2], ["Mo", 2.28], ["Mo", 2.42]], "Voronoi_volume_A3": 9.8, "Bader_charge_e": -1.28}, "farthest_that_a_host_atom_moved_A": 0.53, "with_the_guests": {"repeat's_area_A2": 122.8, "excess_volume_A3_per_A2": 0.3, "disturbed_atoms_per_nm2": 35.0, "thickness_of_their_layer_A": 7.5, "change_in_pairs_within_3.8_A_per_nm2": {"Mo–Mo": -10.6}, "shortest_distances_A": {"Mo–Mo": {"here": 2.44, "in_the_bulk": 2.73}}, "roomiest_hole's_distance_to_its_atoms_A": {"here": 2.22, "in_the_bulk": 1.76}}, "clean": {"repeat's_area_A2": 122.8, "excess_volume_A3_per_A2": 0.25, "disturbed_atoms_per_nm2": 34.2, "thickness_of_their_layer_A": 6.2, "change_in_pairs_within_3.8_A_per_nm2": {"Mo–Mo": -9.0}, "shortest_distances_A": {"Mo–Mo": {"here": 2.43, "in_the_bulk": 2.73}}, "roomiest_hole's_distance_to_its_atoms_A": {"here": 2.2, "in_the_bulk": 1.76}}}, "structure": {"repeat_in_the_plane_A": [[9.4523, 0.0, 0.0], [0.0, 12.991, 0.0]], "lower_crystal": {"fills_the_heights_below_A": 0.0, "vectors_A": [[-3.1508, 0.0, 0.0], [0.0, -12.991, 0.0], [1.5754, -4.9671, 0.3821]], "atoms_A": [["Mo", 5.514, 8.979, -0.191]]}, "atoms_between_A": [["Mo", 3.942, 4.013, 0.184], ["Mo", 7.091, 4.014, 0.187], ["Mo", 0.787, 4.011, 0.194], ["Mo", 8.663, 12.035, 0.569], ["Mo", 2.36, 12.036, 0.576], ["Mo", 5.511, 12.033, 0.578], ["Mo", 0.789, 7.072, 0.943], ["Mo", 3.94, 7.071, 0.954], ["Mo", 7.091, 7.066, 0.968], ["Mo", 2.363, 2.101, 1.332], ["Mo", 5.515, 2.099, 1.341], ["Mo", 8.665, 2.095, 1.349], ["Mo", 0.784, 10.127, 1.713], ["Mo", 3.933, 10.129, 1.716], ["Mo", 7.083, 10.124, 1.727], ["Mo", 2.367, 5.165, 2.078], ["Mo", 5.516, 5.157, 2.107], ["Mo", 8.666, 5.152, 2.118], ["Mo", 3.934, 0.186, 2.487], ["Mo", 7.087, 0.189, 2.488], ["Mo", 0.78, 0.187, 2.496], ["Mo", 8.668, 8.217, 2.858], ["Mo", 2.369, 8.224, 2.875], ["Mo", 5.517, 8.21, 2.882], ["Mo", 3.945, 3.254, 3.231], ["Mo", 7.093, 3.25, 3.242], ["Mo", 0.784, 3.244, 3.251], ["Mo", 8.654, 11.279, 3.617], ["Mo", 5.501, 11.272, 3.644], ["Mo", 2.351, 11.28, 3.646], ["Mo", 0.789, 6.32, 3.977], ["Mo", 3.96, 6.309, 4.013], ["Mo", 7.099, 6.298, 4.049], ["Mo", 2.344, 1.338, 4.377], ["Mo", 5.517, 1.33, 4.382], ["Mo", 8.665, 1.315, 4.424], ["Mo", 0.787, 9.374, 4.746], ["Mo", 7.062, 9.354, 4.764], ["Mo", 3.924, 9.378, 4.764], ["Mo", 2.378, 4.412, 5.052], ["Mo", 5.53, 4.412, 5.17], ["Mo", 8.66, 4.398, 5.184], ["Mo", 7.063, 12.435, 5.553], ["Mo", 3.939, 12.413, 5.553], ["Mo", 0.778, 12.433, 5.573], ["Mo", 8.66, 7.45, 5.903], ["Mo", 2.394, 7.461, 5.906], ["Mo", 5.545, 7.403, 5.967], ["Mo", 3.981, 2.461, 6.207], ["Mo", 7.084, 2.459, 6.223], ["Mo", 0.693, 2.485, 6.331], ["Mo", 8.581, 10.501, 6.545], ["Mo", 5.385, 10.503, 6.695], ["Mo", 2.292, 10.619, 6.776], ["Mo", 0.873, 5.617, 6.922], ["Mo", 3.985, 5.618, 7.105], ["Mo", 7.171, 5.501, 7.217], ["Mo", 2.494, 0.636, 7.391], ["Mo", 5.498, 0.642, 7.538], ["Mo", 8.736, 0.472, 7.605], ["Mo", 0.849, 8.619, 7.709], ["Mo", 3.932, 8.589, 7.754], ["Mo", 2.43, 3.615, 7.821], ["Mo", 7.034, 8.608, 7.827], ["Mo", 5.406, 3.585, 8.132], ["Mo", 6.795, 11.609, 8.47], ["Mo", 7.846, 2.699, 8.725], ["Mo", 8.918, 6.928, 8.894], ["Mo", 9.142, 10.618, 9.037], ["Mo", 0.29, 4.579, 9.247], ["Mo", 0.962, 2.057, 9.371], ["Mo", 1.59, 12.448, 9.438], ["Mo", 2.582, 7.031, 9.451], ["Mo", 2.271, 9.857, 9.631], ["Mo", 4.188, 12.19, 9.739], ["Mo", 3.715, 1.774, 9.757], ["Mo", 5.309, 6.744, 9.929], ["Mo", 4.845, 9.445, 9.951], ["Mo", 3.22, 4.498, 9.959], ["Mo", 7.66, 8.933, 10.314], ["Mo", 6.326, 1.311, 10.391], ["Mo", 5.835, 4.083, 10.542], ["Mo", 6.901, 11.7, 10.921], ["Mo", 7.813, 6.21, 11.017], ["Mo", 8.897, 0.924, 11.167], ["Mo", 8.383, 3.585, 11.175], ["Mo", 0.585, 8.583, 11.317], ["Mo", 0.088, 11.321, 11.426], ["Mo", 1.054, 5.94, 11.526], ["Mo", 1.593, 3.263, 11.739], ["O", 6.515, 9.676, 11.743], ["Mo", 2.135, 0.627, 11.816], ["Mo", 2.671, 10.958, 11.958], ["Mo", 3.205, 8.229, 11.983], ["Mo", 3.701, 5.634, 12.171], ["Mo", 4.228, 2.889, 12.331], ["Mo", 4.712, 0.273, 12.395], ["Mo", 5.782, 7.857, 12.615], ["Mo", 5.081, 10.669, 12.696], ["Mo", 6.295, 5.213, 12.865], ["Mo", 6.819, 2.488, 12.996], ["Mo", 7.339, 12.883, 13.151], ["Mo", 7.934, 10.107, 13.256], ["Mo", 8.45, 7.464, 13.312], ["Mo", 8.943, 4.788, 13.513], ["Mo", 0.011, 2.123, 13.628], ["Mo", 0.536, 12.461, 13.76], ["Mo", 1.074, 9.749, 13.847], ["Mo", 1.587, 7.097, 13.949], ["Mo", 2.11, 4.439, 14.112], ["Mo", 2.632, 1.769, 14.252], ["Mo", 3.114, 12.111, 14.401], ["Mo", 3.668, 9.386, 14.485], ["Mo", 4.206, 6.734, 14.599], ["Mo", 4.725, 4.063, 14.748], ["Mo", 5.237, 1.39, 14.898], ["Mo", 5.768, 11.711, 15.01], ["Mo", 6.296, 9.015, 15.119], ["Mo", 6.833, 6.353, 15.245], ["Mo", 7.35, 3.672, 15.406], ["Mo", 7.88, 1.003, 15.539], ["Mo", 8.407, 11.302, 15.638], ["Mo", 8.936, 8.627, 15.764], ["Mo", 0.005, 5.969, 15.894], ["Mo", 0.525, 3.3, 16.05], ["Mo", 1.046, 0.625, 16.173], ["Mo", 1.576, 10.928, 16.281], ["Mo", 2.106, 8.25, 16.399], ["Mo", 2.624, 5.587, 16.537]], "upper_crystal": {"fills_the_heights_above_A": 16.601, "vectors_A": [[9.4523, 0.0, 0.0], [0.0, 12.991, 0.0], [0.5251, -2.6746, 0.1274]], "atoms_A": [["Mo", 2.624, 5.587, 16.537]]}}, "run_times": ["relaxations of the guest in the boundary's holes, on the learned potential PET-MAD (257 atoms): 922 s on 32 vCPUs (AMD EPYC).", "r²SCAN relaxation of the boundary with its guest, in our DFT code (257 atoms): 21 s on one H200.", "r²SCAN single points of the grains' perfect crystals, in our DFT code, 2 runs (1 atoms): 8 to 14 s each on one H200.", "r²SCAN relaxation of the clean boundary, in our DFT code (255 atoms): 17 s on one H200.", "relaxations of the guest in the perfect crystal's holes, on the learned potential PET-MAD (145 atoms): 72 s on 32 vCPUs (AMD EPYC).", "r²SCAN relaxation of the guest in the perfect crystal, in our DFT code, 3 runs (144 to 145 atoms): 22 to 33 s each on one H200.", "r²SCAN single point of the perfect supercell, in our DFT code, 2 runs (144 atoms): 8 to 79 s each on one H200.", "r²SCAN single point of the guest in the perfect crystal, in our DFT code (145 atoms): 90 s on one H200.", "PBEsol relaxation of the bulk, in our DFT code (1 atoms): 7 s on 16 vCPUs (AMD EPYC).", "PBEsol single point of the guest in the perfect crystal, in our DFT code (145 atoms): 57 s on one H200.", "PBEsol single point of the perfect supercell, in our DFT code (144 atoms): 38 s on one H200.", "RPBE relaxation of the bulk, in our DFT code (1 atoms): 9 s on 16 vCPUs (AMD EPYC).", "RPBE single point of the guest in the perfect crystal, in our DFT code (145 atoms): 58 s on one H200.", "RPBE single point of the perfect supercell, in our DFT code (144 atoms): 38 s on one H200.", "r²SCAN single point of the bicrystal with its guests, in our DFT code (257 atoms): 151 s on one H200.", "PBEsol single point of the bicrystal with its guests, in our DFT code (257 atoms): 78 s on one H200.", "PBEsol single points of the grains' perfect crystals, in our DFT code (1 atoms): 10 s on one H200.", "RPBE single point of the bicrystal with its guests, in our DFT code (257 atoms): 81 s on one H200.", "RPBE single points of the grains' perfect crystals, in our DFT code (1 atoms): 11 s on one H200.", "r²SCAN single point of the bicrystal, in our DFT code (255 atoms): 132 s on one H200.", "PBEsol single point of the bicrystal, in our DFT code (255 atoms): 97 s on one H200.", "RPBE single point of the bicrystal, in our DFT code (255 atoms): 71 s on one H200.", "r²SCAN transmission in our DFT code, 2 runs (363 to 364 atoms): 358 to 380 s each on one H200.", "PBEsol transmission in our DFT code, 2 runs (363 to 364 atoms): 319 to 322 s each on one H200.", "LAK transmission in our DFT code, 2 runs (363 to 364 atoms): 379 to 389 s each on one H200.", "r²SCAN relaxation of the boundary with its guests taken out again, in our DFT code (255 atoms): 24 s on one H200."]}